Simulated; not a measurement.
{"formula": "Hf4Mn3Ru", "space_group": "P4/mmm", "property": "magnetic ground state among collinear orders", "method": {"name": "r²SCAN", "program": "dft", "known_error": "On metals of V to Ni other than oxides and halides in our tests, it told rightly whether a magnet has a net moment or is an antiferromagnet in 82 of 96, made strong magnets' net moments 14% too large on average, and gave moments to 13 of 22 that have no magnetic order. Its competing phases and elements may have used any of our builds. Put on one zero, their energies agreed within 0.13 meV per atom in nine of ten, but about one magnetic run in fifty ended in another state."}, "notes": ["The moments are spins alone, and a site's is that within a sphere whose radius is about 0.4 of its atom's shortest bond.", "A label such as Hf1 counts that element's sites, in the structure's order.", "The values with spin–orbit coupling rest on a further run, with no atom moved and the spins started along c. All the others leave it out.", "Moments that are too large can reverse the polarisation's sign, as they do in iron.", "In our tests r²SCAN made most magnetic metals' net moments too large, a few by over half. A weak moment can be several times too large, and even a large one may not be real.", "r²SCAN's large moments on Mn made several metals' volumes over 5% too large in our tests."], "caution": "Some of these results are doubtful; see the notes after them.", "values": {"magnetic_order": "ferromagnetic", "kind_of_order_is_decided_in_this_method": false, "net_moment_μB_per_formula_unit": 2.75, "magnetisation_T": 0.24, "site_moments_μB": {"Hf1": -0.17, "Mn1": 3.36, "Mn2": 0.08}, "spin_polarisation_at_fermi_level_percent": -59, "with_spin_orbit": {"sizes_of_spin_moments_μB": {"Hf": {"from": 0.02, "to": 0.16}, "Mn": {"from": 0.09, "to": 3.38}}, "net_spin_moment_μB_per_formula_unit": 2.81}, "without_it_on_the_same_k_points": {"sizes_of_spin_moments_μB": {"Hf": {"from": 0.02, "to": 0.16}, "Mn": {"from": 0.06, "to": 3.36}}, "net_spin_moment_μB_per_formula_unit": 2.72}, "list_of_orders": [{"order": "spins opposed in none of the Mn1–Mn1 pairs at 3.20 Å, none at 4.52 Å and all at 12.87 Å", "energy_meV_per_magnetic_atom": -0.9}, {"order": "parallel spins", "energy_meV_per_magnetic_atom": 0}, {"order": "spins opposed in half of the Mn1–Mn1 pairs at 3.20 Å, all at 4.52 Å and all at 12.87 Å", "energy_meV_per_magnetic_atom": 8.9}, {"order": "spins opposed in half of the Mn1–Mn1 pairs at 3.20 Å, all at 4.52 Å and none at 12.87 Å", "energy_meV_per_magnetic_atom": 14.5}, {"order": "spins opposed in all of the Mn1–Mn1 pairs at 3.20 Å, none at 4.52 Å and all at 12.87 Å", "energy_meV_per_magnetic_atom": 159}]}, "structure": {"cell": {"a": 3.197, "c": 12.868}, "sites": [["Hf", "2g", 0, 0, 0.1363], ["Hf", "2g", 0, 0, 0.3731], ["Mn", "1c", 0.5, 0.5, 0], ["Mn", "2h", 0.5, 0.5, 0.2487], ["Ru", "1d", 0.5, 0.5, 0.5]], "relaxed_in": "r²SCAN", "starting_structure": "a calculated one from the Alexandria database"}, "ground_state": {"method": "r²SCAN", "program": "dft", "energy_above_hull_meV_per_atom": 101}, "notes_on_the_results": {"notes": ["By their coarse meshes of k-points, the list's energies can be several meV off.", "The polarisation is averaged over about 0.1 eV, and is negative since it favours the minority spin.", "The magnetic order is undecided, since the lowest states are too close to rank with confidence. One of them has opposed spins and no net moment, and the values are for another.", "This is the lowest state found from 19 collinear starts. The list's distances and energies, per magnetic atom, are from rougher runs with fewer k-points, on the structure relaxed from parallel spins. With the full k-points, and relaxed only where that promised a gain, the best other state lies 3.1 meV per magnetic atom higher. The list leaves out further states, from +116 up. The atoms that count as magnetic here are 1/3 of the Mn."]}}